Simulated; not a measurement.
{"formula": "Sr2CaWN4", "space_group": "Pmn2_1", "property": "phonon spectrum", "method": {"name": "harmonic phonons by finite displacements in r²SCAN", "program": "Our DFT code for the forces and phonopy 4.13 for the interpolation, with our own scripts for the force constants and sums", "known_error": "In our tests of r²SCAN, 11 of 136 crystals with a measured structure had an imaginary mode, and in 7 crystals whose lowest mode was at 20i to 73i cm⁻¹, VASP's lay within 9 cm⁻¹ of it."}, "notes": ["The force constants are from frozen waves at 8 distinct wavevectors, on a superlattice that is at least 11 Å across.", "The LO–TO splitting is from Born charges and ε∞ found by perturbation theory in our DFT code with r²SCAN.", "The optical frequencies at Γ are without the shift of the longitudinal modes.", "The zone's boundary is listed only where a wave doubles the cell.", "The dispersion's lines are in the reciprocal axes of the conventional cell, and run from Γ up to the wave that doubles the primitive cell. A point with * is interpolated, which is least sure for the lowest branches, and can make a real mode imaginary. At ζ = 0 the longitudinal modes have their shift for that direction. A mode with * that lies below the lowest calculated one may be the interpolation's own error.", "A negative frequency is an imaginary one.", "Wavevectors q are in the reciprocal axes of the conventional cell.", "The values leave out spin–orbit coupling.", "The remaining notes are on the crystal's structure and ground state.", "The gap in r²SCAN is typically 20 to 30% too narrow, by our tests."], "caution": "Some of these results are doubtful; see the notes after them.", "structure": {"cell": {"a": 7.669, "b": 6.862, "c": 5.637}, "sites": [["Sr", "4b", 0.2443, 0.1762, 0], ["Ca", "2a", 0, 0.3563, 0.4923], ["W", "2a", 0, 0.6703, 0.9682], ["N", "2a", 0, 0.4103, 0.0739], ["N", "2a", 0, 0.6605, 0.6416], ["N", "4b", 0.2099, 0.8042, 0.044]], "relaxed_in": "r²SCAN", "starting_structure": "a calculated one from the Alexandria database"}, "values": {"has_imaginary_modes": true, "most_imaginary_frequency_cm-1": -10, "most_imaginary_at": "q = (0, 1/2, 0)", "highest_frequency_cm-1": 896, "optical_frequencies_at_gamma_cm-1": [69, 97, 102, 108, 108, 118, 126, 134, 134, 142, 150, 155, 171, 192, 193, 194, 198, 207, 212, 244, 250, 278, 286, 304, 307, 321, 326, 365, 400, 408, 410, 415, 419, 489, 496, 498, 499, 646, 672, 696, 718, 718, 749, 886, 888], "highest_longitudinal_frequency_at_gamma_cm-1": 891, "frequencies_at_zone_boundary_cm-1": {"q = (0, 1/2, 0)": [-10, 31, 64, 75, 84, 85, 107, 110, 119, 120, 133, 144, 145, 145, 163, 165, 173, 188, 194, 204, 210, 217, 243, 254, 278, 282, 297, 300, 306, 337, 370, 392, 405, 427, 427, 428, 492, 500, 501, 504, 645, 690, 694, 725, 730, 803, 888, 891], "q = (1/2, 0, 1/2)": [43, 43, 78, 78, 83, 83, 87, 87, 115, 115, 126, 126, 137, 137, 164, 164, 176, 176, 198, 198, 211, 211, 240, 240, 299, 299, 312, 312, 346, 346, 378, 378, 405, 405, 429, 429, 509, 509, 510, 510, 674, 674, 685, 685, 764, 764, 896, 896], "q = (1/2, 0, 0)": [47, 47, 62, 62, 91, 91, 117, 117, 125, 125, 137, 137, 151, 151, 172, 172, 182, 182, 194, 194, 212, 212, 246, 246, 292, 292, 311, 311, 329, 329, 378, 378, 403, 403, 424, 424, 497, 497, 499, 499, 677, 677, 730, 730, 746, 746, 887, 887], "q = (1/2, 1/2, 0)": [58, 58, 80, 80, 97, 97, 100, 100, 115, 115, 147, 147, 154, 154, 160, 160, 179, 179, 199, 199, 204, 204, 239, 239, 288, 288, 311, 311, 328, 328, 377, 377, 393, 393, 450, 450, 493, 493, 497, 497, 660, 660, 725, 725, 761, 761, 889, 889], "q = (0, 0, 1/2)": [58, 58, 67, 67, 75, 75, 85, 85, 105, 105, 126, 126, 145, 145, 146, 146, 173, 173, 199, 199, 217, 217, 248, 248, 282, 282, 327, 327, 328, 328, 394, 394, 418, 418, 419, 419, 502, 502, 511, 511, 662, 662, 688, 688, 770, 770, 896, 896], "q = (1/2, 1/2, 1/2)": [64, 64, 79, 79, 84, 84, 102, 102, 116, 116, 125, 125, 132, 132, 149, 149, 168, 168, 195, 195, 219, 219, 234, 234, 302, 302, 307, 307, 337, 337, 375, 375, 397, 397, 445, 445, 500, 500, 506, 506, 688, 688, 707, 707, 747, 747, 896, 896], "q = (0, 1/2, 1/2)": [74, 74, 74, 74, 80, 80, 86, 86, 101, 101, 120, 120, 130, 130, 141, 141, 180, 180, 204, 204, 208, 208, 244, 244, 287, 287, 309, 309, 334, 334, 381, 381, 418, 418, 428, 428, 506, 506, 510, 510, 659, 659, 719, 719, 754, 754, 896, 896]}, "dispersion_cm-1": {"(ζ, 0, 0)": {"ζ = 0": [0, 0, 0, 69, 97, 102, 108, 108, 118, 126, 134, 135, 144, 150, 158, 171, 192, 193, 198, 207, 212, 225, 244, 250, 278, 286, 304, 307, 321, 326, 365, 400, 408, 410, 419, 423, 496, 498, 499, 501, 672, 696, 718, 718, 749, 757, 886, 888], "ζ = 1/12*": [-2, 10, 17, 72, 97, 98, 108, 108, 121, 127, 134, 135, 144, 150, 159, 170, 189, 192, 199, 207, 212, 224, 245, 249, 279, 286, 304, 308, 320, 326, 366, 399, 407, 409, 420, 423, 496, 498, 499, 501, 672, 694, 718, 720, 749, 757, 886, 888], "ζ = 1/4*": [16, 31, 50, 81, 85, 92, 109, 111, 129, 131, 132, 140, 142, 150, 163, 169, 184, 188, 201, 206, 208, 216, 245, 248, 285, 290, 305, 316, 318, 327, 369, 393, 405, 406, 421, 424, 497, 498, 498, 501, 673, 687, 721, 728, 745, 755, 886, 888], "ζ = 1/2": [47, 47, 62, 62, 91, 91, 117, 117, 125, 125, 137, 137, 151, 151, 172, 172, 182, 182, 194, 194, 212, 212, 246, 246, 292, 292, 311, 311, 329, 329, 378, 378, 403, 403, 424, 424, 497, 497, 499, 499, 677, 677, 730, 730, 746, 746, 887, 887]}, "(0, ζ, 0)": {"ζ = 0": [0, 0, 0, 69, 97, 102, 108, 108, 118, 126, 135, 135, 142, 150, 155, 173, 193, 194, 198, 205, 212, 217, 244, 252, 278, 286, 304, 307, 321, 326, 365, 401, 408, 415, 419, 434, 489, 496, 499, 501, 646, 672, 696, 718, 746, 806, 886, 891], "ζ = 1/4*": [-9, 35, 58, 63, 85, 98, 102, 106, 121, 123, 136, 138, 142, 152, 157, 166, 182, 192, 202, 203, 211, 216, 243, 253, 278, 284, 301, 301, 315, 329, 367, 397, 407, 421, 426, 430, 491, 498, 500, 502, 646, 683, 693, 719, 741, 804, 887, 891], "ζ = 3/8*": [-11, 44, 52, 78, 83, 87, 105, 106, 121, 121, 136, 141, 146, 149, 160, 163, 173, 193, 196, 204, 211, 217, 243, 254, 278, 283, 298, 300, 308, 335, 369, 394, 406, 425, 427, 428, 491, 500, 500, 503, 645, 690, 691, 721, 735, 803, 887, 891], "ζ = 1/2": [-10, 31, 64, 75, 84, 85, 107, 110, 119, 120, 133, 144, 145, 145, 163, 165, 173, 188, 194, 204, 210, 217, 243, 254, 278, 282, 297, 300, 306, 337, 370, 392, 405, 427, 427, 428, 492, 500, 501, 504, 645, 690, 694, 725, 730, 803, 888, 891]}, "(0, 0, ζ)": {"ζ = 0": [0, 0, 0, 69, 97, 102, 108, 108, 118, 126, 134, 135, 142, 155, 171, 171, 192, 194, 195, 198, 207, 219, 250, 259, 278, 286, 304, 307, 322, 326, 388, 400, 410, 415, 419, 419, 489, 496, 498, 499, 646, 673, 696, 718, 749, 803, 888, 891], "ζ = 1/4*": [41, 42, 64, 68, 82, 92, 93, 100, 109, 115, 117, 124, 149, 150, 154, 170, 175, 189, 198, 198, 218, 218, 242, 255, 279, 285, 315, 315, 328, 328, 390, 399, 412, 416, 419, 421, 495, 499, 504, 506, 649, 676, 684, 707, 755, 791, 892, 894], "ζ = 1/2": [58, 58, 67, 67, 75, 75, 85, 85, 105, 105, 126, 126, 145, 145, 146, 146, 173, 173, 199, 199, 217, 217, 248, 248, 282, 282, 327, 327, 328, 328, 394, 394, 418, 418, 419, 419, 502, 502, 511, 511, 662, 662, 688, 688, 770, 770, 896, 896]}}, "density_of_states": {"bin_width_cm-1": 50, "percent_of_modes": [2, 12, 15, 10, 10, 5, 8, 5, 8, 3, 5, 0, 0, 5, 4, 3, 0, 4], "percent_imaginary": "<0.1"}, "mean_frequency_cm-1": null, "zero_point_energy_meV_per_atom": null, "vibrational_entropy_J_per_K_mol_atoms": null, "isochoric_heat_capacity_J_per_K_mol_atoms": null}, "ground_state": {"method": "r²SCAN", "program": "our DFT code", "energy_above_hull_meV_per_atom": 55, "magnetic_order": "none"}, "notes_on_the_results": {"notes": ["There are imaginary modes at 1 of the 8 wavevectors that were calculated. The lowest calculated mode is 10i cm⁻¹ at q = (0, 1/2, 0). It has 41% of its kinetic energy on W, 37% on Sr and 13% on N, and moves the atoms mostly along a. So the crystal would probably distort at 0 K, unless zero-point motion prevents it. Heat can make such a structure stable, which harmonic phonons can't show.", "The sums over the modes don't count as values, since they need every mode to be real. With every imaginary mode taken as a real one of the same size, the sums over the zone give a mean frequency of 328 cm⁻¹, a zero-point energy of 61.0 meV per atom, and at 298 K an entropy of 23.8 and a heat capacity of 19.7 J/(K·mol of atoms). The lowest gap in the spectrum runs from 225 to 234 cm⁻¹."]}, "run_times": {"this_property": ["Our DFT code, r²SCAN single point, 29 runs (16 atoms, 64 k-points): 22 to 28 s each on 4 vCPUs (AMD EPYC), summing to 12 min.", "Our DFT code, r²SCAN single point, 90 runs (32 atoms, 32 k-points): 12 to 28 s each on 16 vCPUs (AMD EPYC), summing to 30 min.", "Our DFT code, r²SCAN DFPT permittivity and Born charges with their ground state (16 atoms, 48 k-points, further k-points of its own for the field's response): 22 s on 16 vCPUs (AMD EPYC).", "phonopy, phonon spectrum and thermal properties from given force constants (16 atoms): 3 s on 4 vCPUs (AMD EPYC).", "phonopy, phonon density of states from given force constants (16 atoms): 2 s on 4 vCPUs (AMD EPYC).", "phonopy, phonon dispersion from given force constants (16 atoms): 1 s on 4 vCPUs (AMD EPYC).", "Together these used 8.9 vCPU-hours."]}}